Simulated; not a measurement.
{"formula": "Sr3AlSb3", "space_group": "Cmce", "property": "point defect", "of": {"defect": "interstitial Sr"}, "method": {"name": "r²SCAN+rVV10 supercell at one k-point, searched from several starting structures in PBEsol, corrected for its size, and set against HSE06's band edges", "program": "VASP 6.6.1, with our DFT code for the band edges and the permittivity, and pydefect 0.10.1 for the correction", "known_error": "This sort of defect wasn't checked systematically, but donors' levels deeper than 0.1 eV were 0.4 eV from measured ones on average, and anion vacancies' 0.6 eV; formation energies were 0.5 eV off for Schottky and Frenkel pairs, nearly all in halides, and a like calculation of neutral oxygen vacancies was 0.8 eV off."}, "notes": ["Only a few of its possible places were calculated, so a lower one may have been missed. Only the nearest neighbours are listed, so longer bonds may be left out.", "The remaining notes are on the crystal's structure and ground state.", "Without spin–orbit coupling, a narrow gap in r²SCAN+rVV10 of a compound of Sb, Te, Hg or Tl can be too wide as well as too narrow.", "With spin–orbit coupling a gap in r²SCAN+rVV10 is usually too narrow, so it needn't be nearer the real one than the gap without."], "caution": "Some of these results are doubtful; see the notes after them.", "values": {"host_band_gap_eV": 1.02, "stable_charges": [2, 1, 0], "further_charges_may_be_stable": true, "transition_levels": [{"charges": "+2/+1", "above_valence_band_eV": 0.86, "below_conduction_band_eV": 0.16}, {"charges": "+1/0", "above_valence_band_eV": null, "below_conduction_band_eV": null}], "formation_energy_with_fermi_level_at_valence_band_top_eV": {"+2": 1.72, "+1": 2.58, "0": null}, "formation_energy_with_fermi_level_in_mid_gap_eV": 2.75, "growth_for_these_energies": {"favours_the_defect": "most", "chemical_potentials_from_elements_at_0_K_eV": {"Sr": -1.52}, "in_equilibrium_with": ["elemental Al", "solid Sr₁₁AlSb₉ (structure by analogy)"]}, "opposite_growth": {"chemical_potentials_from_elements_at_0_K_eV": {"Sr": -2.2}, "in_equilibrium_with": ["solid Sr₅Al₂Sb₆ from the Materials Project"], "adds_to_formation_energy_eV": 0.68}, "unpaired_electrons": {"+2": 0, "+1": 1}, "capture_of_a_carrier": {"charge_before": 1, "captures": "hole", "zero_phonon_line_eV": 0.86, "relaxation_energy_eV": 0.11, "mean_phonon_energy_meV": null, "huang_rhys_factor": null, "classical_barrier_to_nonradiative_capture_eV": null, "emission_peak_if_radiative_eV": 0.75, "emission_width_at_300_K_eV": 0.18}}, "structure": {"cell": {"a": 20.421, "b": 6.906, "c": 13.524}, "sites": [["Sr", "8f", 0, 0.1888, 0.1466], ["Sr", "16g", 0.1758, 0.1968, 0.8703], ["Al", "8d", 0.4138, 0, 0], ["Sb", "8f", 0, 0.2125, 0.3929], ["Sb", "16g", 0.1605, 0.2115, 0.6223]], "relaxed_in": "r²SCAN+rVV10", "starting_structure": "a calculated one from the Materials Project"}, "ground_state": {"method": "r²SCAN+rVV10", "program": "our DFT code", "energy_above_hull_meV_per_atom": 0, "magnetic_order": "none"}, "notes_on_the_results": {"notes": ["Charges from +2 to 0 were calculated, in a supercell of 56 atoms whose images lie 10.8 Å apart. There, at one k-point, VASP relaxed five defect structures with PBEsol, and then, with r²SCAN+rVV10, the best at each charge that the defect held. A relaxation stops, often at its first step in the second functional, once it is predicted to gain under 4 meV more in the first or 8 meV in the second, and that gain is counted. One that runs out of steps may have up to 50 meV left. The size correction (after Kumagai and Oba) uses a static permittivity of 15.0 to 16.7 by axis.", "Aligned by the mean electrostatic potential, HSE06's valence-band top lies 0.18 eV below r²SCAN+rVV10's, and its conduction-band bottom 0.07 eV above r²SCAN+rVV10's, whose gap is 0.77 eV with the supercell's settings. These values leave out spin–orbit coupling, which narrows the ground state's gap by 0.18 eV. Unless it is said below, a deep level stays put while those edges move, so its depth changes by that edge's shift.", "The level (+1/0) isn't given: a further electron may well be held like the one before it, but this method can't show how deeply. It isn't known whether the defect can turn negative.", "At a charge of +2, it has 4 Sb at 3.05 to 3.09 Å, 4 Sr at 3.35 to 3.39 Å and 2 Al at 3.42 Å. At a charge of +1, with one unpaired electron and 41% of the atoms' spin on two Sr and two Al, it has 4 Sb at 3.08 Å, 4 Sr at 3.31 Å and 2 Al at 3.42 Å.", "At a charge of +1 the defect can capture a hole from the valence-band top, which frees 0.86 eV. The atoms then move, by 2.3 amu^½ Å in mass-weighted distance, and give 0.11 eV to phonons, so the emission peaks at 0.75 eV. Of that relaxation, 0.06 eV is the correction for the cell's size, mostly for the ions' polarisation beyond it. The motion and its forces are only those within the cell. They relax too little within the cell for the phonons' energy to be told from noise, but by a classical estimate the band is 0.18 eV wide at half its height at 300 K. As it came, that energy is 17 meV, for a Huang–Rhys factor of 6.5, which is only for information. The two states' parabolas cross 1.3 eV up, which is the classical barrier to capture without light. Any error in HSE06's gap passes into these energies. With so little relaxation the barrier can't be told from noise either. In our tests in GaN, this method's emission peaks were 0.15 to 0.9 eV too low.", "These further numbers aren't settled. By r²SCAN+rVV10's own states, at +2, +1 and 0, (+1/0) lies 0.23 eV inside the conduction band. A carrier in a wide orbital is counted from its band edge there, and moves with it from r²SCAN to HSE06. The energy of so spread an electron depends on the cell. At its one k-point, the perfect crystal's lowest empty level lies 0.39 eV above the conduction-band bottom.", "These numbers aren't settled, and are only for information. With the Fermi level at the valence-band top, the formation energy came out at 3.58 eV or less at a charge of 0. A bound isn't a run's energy, but that of the next charge with a weakly bound carrier added.", "The remaining notes are on the crystal's structure and ground state.", "The ground state's band edges weren't searched for again with spin–orbit coupling, so its gap with that may be too wide."]}, "run_times": {"this_property": ["Our DFT code, r²SCAN single point (28 atoms, 12 k-points): 20 s on 4 vCPUs (Intel Xeon).", "Our DFT code, r²SCAN single point (28 atoms, 48 k-points): 72 s on 16 vCPUs (Intel Xeon).", "Our DFT code, r²SCAN single point with band energies, 3 runs (28 atoms): from 20 s (45 k-points, bands at 4 k-points) to 64 s (45 k-points, bands at 49 k-points) on 16 vCPUs (Intel Xeon), summing to 1.9 min.", "Our DFT code, HSE06 single point (28 atoms, 6 k-points): 78 s on 32 vCPUs (Intel Xeon).", "Our DFT code, r²SCAN DFPT Γ-point phonons, permittivity and Born charges with their ground state (28 atoms, 45 k-points, 128-point k-mesh for the field's response in a reduced basis): 33 min on 32 vCPUs (Intel Xeon).", "pydefect, finite-size charge corrections, 7 runs: 2 to 3 s each on 4 vCPUs (AMD EPYC), summing to 16 s.", "Its runs, timed or not, include those on the perfect crystal, and any on an element, but not those behind its hull of competing phases."]}}